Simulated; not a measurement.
{"formula": "IrAuSn2", "space_group": "P-3m1", "property": "phonon-limited electrical resistivity", "method": {"name": "Harmonic phonons and their coupling to the electrons by linear response in r²SCAN, without spin–orbit coupling, and then the Boltzmann equation, whose result our own script scales to the converged plasma energy", "program": "dft", "known_error": "In our tests it gave 0.35 to 1.6 times the measured resistivities of 37 compounds, and typically 0.85 times."}, "notes": ["The mesh of phonons stands for a supercell 11 Å wide. The electrons' smearing of 0.4 eV, with which the phonons were calculated, can hide a weak charge-density wave. For the sums over the Fermi surface, the phonons and their coupling were interpolated onto a much denser mesh.", "The resistivity that is given without an axis is the inverse of the conductivity's mean over directions, the mean free path is a mean too, and the plasma energy a root mean square.", "The wire is a square one along the best of three directions at right angles, whose walls scatter every electron diffusely. Wires in other directions may differ: in our two tests on cubic metals, they gave up to 7% more in NiAl, and about twice as much in ReO₃.", "Spin–orbit coupling is left out, which may matter with Ir and Au.", "In our tests on 20 superconductors, λ in r²SCAN was typically 1.5 times the value inferred from experiment."], "caution": "Some of these results are doubtful; see the notes after them.", "values": {"resistivity_300K_microohm_cm": 13, "resistivity_by_axis_300K_microohm_cm": {"a": 10, "c": 32}, "resistivity_rise_300K_percent_per_K": 0.34, "resistivity_77K_microohm_cm": 2.8, "resistivity_of_8nm_wire_along_best_of_three_axes_300K_microohm_cm": 19, "current_weighted_mean_free_path_300K_nm": 8.9, "drude_lifetime_300K_fs": 8.7, "electronic_thermal_conductivity_by_wiedemann_franz_300K_W_per_m_K": 56, "plasma_energy_eV": 6.5, "plasma_energy_by_axis_eV": {"a": 7.4, "c": 4.4}, "root_mean_square_fermi_speed_1e6_m_per_s": 0.95, "states_of_both_spins_at_fermi_level_per_eV_per_atom": 0.38, "electron_phonon_coupling_lambda": 0.49, "transport_electron_phonon_coupling": 0.48, "phonon_energy_below_which_half_of_the_transport_coupling_lies_meV": 8.0, "phonon_energy_below_which_half_of_the_resistivity_at_77K_lies_meV": 7.7}, "structure": {"cell": {"a": 4.194, "c": 5.506}, "sites": [["Ir", "1a", 0, 0, 0], ["Au", "1b", 0, 0, 0.5], ["Sn", "2d", "1/3", "2/3", 0.2186]], "relaxed_in": "r²SCAN", "starting_structure": "a calculated one from the Open Quantum Materials Database"}, "ground_state": {"method": "r²SCAN", "program": "dft", "energy_above_hull_meV_per_atom": 4, "magnetic_order": "none"}, "notes_on_the_results": {"notes": ["In μΩ cm, the resistivity is 1207 times the transport coupling, λ_tr, over the square of the plasma energy in eV, times 0.98 for how fully 300 K excites the phonons, and times 0.99 for the rest: the current favours the states that scatter least, and the bands change within kT of the Fermi level. The rise with temperature and the value at 77 K are by Ziman's formula, which at 77 K lay 10 to 80% above the full Boltzmann equation in our tests.", "The mean free path isn't scaled to the converged plasma energy, and its convergence with the mesh for the Fermi surface wasn't checked. With an eighth of the points on the mesh for the Fermi surface, the resistivity comes out within 1%, and the wire's differs by under 1%. The full mesh's density of states is within 3% of the converged one. The phonons' own mesh wasn't refined. At q = (0.5, 0, 0) and q = (0.5, 0, 0.5) in the reciprocal axes of the cell that is given, where a distortion would double the primitive cell, the phonons are merely interpolated, so an instability there could be missed."]}, "run_times": {"this_property": ["r²SCAN single point (4 atoms, 144 k-points): 7 s on 4 vCPUs (Intel Xeon).", "r²SCAN relaxation (4 atoms, 525 k-points, 5 steps): 12 s on 4 vCPUs (Intel Xeon).", "r²SCAN relaxation (4 atoms, 2,916 k-points, 5 steps): 15 s on 16 vCPUs (Intel Xeon).", "r²SCAN DFPT electron–phonon coupling with its ground state, Boltzmann resistivity and Eliashberg equations (4 atoms, 486 k-points, 18-point q-mesh, 9,216-point fine k- and q-mesh): 7.3 min on 16 vCPUs (AMD EPYC).", "Together these used 2.0 vCPU-hours."]}}